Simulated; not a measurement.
{"formula": "ZrTaSi", "space_group": "I4/mmm", "property": "relaxed structure and formation energy", "method": {"name": "r²SCAN", "program": "dft", "known_error": "On alloys and other crystals with few anions or none in our tests, it missed measured formation enthalpies by 0.05 eV per atom and volumes by 1.5% on average. Its competing phases and elements may have used any of our builds. Put on one zero, their energies agreed within 0.13 meV per atom in nine of ten, but about one magnetic run in fifty ended in another state."}, "notes": ["A learned potential took the relaxation's first steps, and DFT finished it. No distortion of lower symmetry was looked for, except any that an order of spins or orbitals brings, so the crystal may be unstable against one.", "The values with spin–orbit coupling rest on a further run, with no atom moved. All the others leave it out.", "The hull is built from a list of measured and predicted phases of these elements, in the same method. Most of those were relaxed by a learned potential and then loosely by DFT, which in a few left the potential's cell as it was.", "In our tests the cohesive energies of 22 transition metals missed by 0.4 eV per atom on average, and a compound carries its elements' errors in proportion.", "The states at the Fermi level are averaged over about 0.1 eV.", "The formation energy is relative to ω-Zr (lower in r²SCAN than its usual form), bcc Ta and diamond Si."], "values": {"formation_energy_eV_per_atom": -0.764, "energy_above_hull_meV_per_atom": 17, "cohesive_energy_eV_per_atom": 6.87, "band_gap_eV": 0.0, "states_at_fermi_level_per_eV_per_atom": 0.45, "unenhanced_sommerfeld_coefficient_mJ_per_K2_per_mol_of_atoms": 1.06, "density_g_per_cm3": 9.16, "volume_Å3_per_atom": 18.14, "magnetic_order": "none", "formation_energy_with_spin_orbit_eV_per_atom": -0.764, "band_gap_with_spin_orbit_eV": 0.0, "states_at_fermi_level_with_spin_orbit_per_eV_per_atom": 0.45, "dimensions_of_bonding": 3, "is_polar": false, "nearest_neighbours_Å": {"Ta–Ta": 2.72, "Ta–Si": 2.74, "Zr–Si": 2.8}, "neighbours": {"Zr": "5 Si (4 at 2.80 and 1 at 2.81 Å), 4 Ta at 3.25 Å and 4 Zr at 3.46 Å", "Ta": "4 Ta at 2.72 Å, 4 Si at 2.74 Å and 4 Zr at 3.25 Å [distorted cuboctahedron]", "Si": "4 Ta at 2.74 Å and 5 Zr (4 at 2.80 and 1 at 2.81 Å)"}, "shortest_distances_of_other_pairs_Å": {"Si–Si": 3.84}, "lowest_mixture_of_other_formulas": [{"formula": "Zr2TaSi2", "space_group": "P4/mbm", "share_of_atoms": 0.833, "formation_energy_eV_per_atom": -0.883, "structure_is_from": "OQMD"}, {"formula": "Ta", "space_group": "P-42_1m", "share_of_atoms": 0.167, "formation_energy_eV_per_atom": -0.01, "lies_below_the_elements_reference": true, "structure_is_from": "the Materials Project"}], "energy_above_that_mixture_meV_per_atom": -27}, "structure": {"cell": {"a": 3.842, "c": 14.746}, "sites": [["Zr", "4e", 0, 0, 0.1775], ["Ta", "4c", 0, 0.5, 0], ["Si", "4e", 0, 0, 0.3678]], "relaxed_in": "r²SCAN", "before_relaxation": {"source": "a calculated one from the Alexandria database", "space_group": "I4/mmm", "cell": {"a": 3.851, "c": 14.779}, "sites": [["Zr", "4e", 0, 0, 0.1779], ["Ta", "4c", 0, 0.5, 0], ["Si", "4e", 0, 0, 0.3673]]}}, "notes_on_the_results": {"notes": ["The crystal lies 17 meV per atom above another structure of this formula, one from OQMD in space group Pnma. That structure has a formation energy of −0.781 eV per atom and 17.9 Å³ per atom, and is listed with 12 atoms in its primitive cell. On its own mesh of k-points, that structure's gap is zero in r²SCAN.", "No lower state came from starting with parallel or opposed spins."]}, "run_times": {"relaxation_and_ground_state": ["The learned potential PET-MAD, first guess at the structure, which DFT may not use (6 atoms): 18 s on 4 vCPUs (AMD EPYC).", "r²SCAN single point, 11 runs: from 6 s (6 atoms, 392 k-points, light settings) to 18 s (12 atoms, 196 k-points, spin-polarised, light settings) on 4 vCPUs (Intel Xeon), summing to 2.0 min.", "r²SCAN single point, 2 runs (12 atoms, spin-polarised, light settings): 11 s (200 k-points) and 23 s (288 k-points) on 16 vCPUs (Intel Xeon).", "r²SCAN relaxation (6 atoms, 400 k-points, 4 steps): 14 s on 4 vCPUs (Intel Xeon).", "r²SCAN single point with band energies (6 atoms, 400 k-points, bands at 184 k-points): 14 s on 4 vCPUs (Intel Xeon).", "r²SCAN single point with density of states (6 atoms, 243 k-points, 1,944-point k-mesh for the density of states): 10 s on 4 vCPUs (Intel Xeon).", "r²SCAN+SOC single point with density of states (6 atoms, 243 k-points, 1,944-point k-mesh for the density of states): 14 s on 16 vCPUs (Intel Xeon).", "Together these used 25 vCPU-minutes."]}}